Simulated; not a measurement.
{"formula": "CaPd5Au6", "space_group": "Cmmm", "property": "optical response and colour of a metal", "method": {"name": "r²SCAN", "program": "dft", "known_error": "In our tests on 21 metals, its reflectance near 633 nm missed the measured one by 4 percentage points in the median, but by 19 to 28 in copper, TiN and AuAl₂, and in an earlier test by 38 in VN."}, "notes": ["The spectrum is that of independent particles, without local fields or spin–orbit coupling. The free electrons' damping isn't calculated, but taken as 0.1 eV. The transitions between bands are smeared by 0.1 eV, and their lifetimes, which would smooth peaks and dips, are left out.", "A reflectance is a flat surface's at normal incidence, and the colour is that of its mirror reflection in daylight. They and ε are means over polarisations. The film is free-standing and has that mean ε, and the sunlight is AM1.5G. The sphere is far smaller than the wavelength, and a value for a range is a mean over photon energy.", "r²SCAN puts the filled d bands of Au too high, so any transitions from them begin too low, in a true metal by some tenths of an eV.", "The lowest plasmon is taken as the first energy at which ε₁ rises through zero with an ε₂ under 2, or under 5 if that zero is sharp."], "structure": {"cell": {"a": 4.136, "b": 12.285, "c": 7.984}, "sites": [["Ca", "2a", 0, 0, 0], ["Pd", "2d", 0, 0, 0.5], ["Pd", "4i", 0, 0.3312, 0], ["Pd", "4j", 0, 0.3355, 0.5], ["Au", "4l", 0, 0.5, 0.2605], ["Au", "8n", 0, 0.1696, 0.2573]], "relaxed_in": "r²SCAN", "starting_structure": "a calculated one from the Alexandria database"}, "values": {"unscreened_plasma_energy_of_free_electrons_eV": 4.98, "least_unscreened_plasma_energy_over_polarisations_eV": 4.18, "polarisation_of_plasmon_and_onset": "along a", "lowest_plasmon_eV": null, "interband_onset_eV": null, "reflectance_percent": {"450 nm": 51, "550 nm": 50, "633 nm": 55, "650 nm": 56}, "permittivity_at_633_nm": {"ε1": -3.8, "ε2": 15}, "interband_ε2": {"0.5 eV": 65, "0.75 eV": 33, "1 eV": 24, "1.25 eV": 21, "1.5 eV": 19, "2 eV": 15, "3 eV": 12, "5 eV": 5.4}, "plasmonic_quality_−ε1/ε2_at_633_nm": 0.25, "colour_CIELAB": {"L*": 77, "a*": 3, "b*": 0, "C*": 3}, "sunlight_absorbed_by_an_opaque_piece_percent": 39, "daylight_through_a_10_nm_film_percent": 30, "width_of_hyperbolic_range_eV": 0.0, "absorption_of_a_small_sphere_in_water_um2_per_um3": {"400 to 700 nm": 19, "700 to 1350 nm": 6.3}, "mean_interband_ε2_from_800_to_2500_nm": 28}, "ground_state": {"method": "r²SCAN", "program": "dft", "energy_above_hull_meV_per_atom": 27, "magnetic_order": "none"}, "notes_on_the_results": {"notes": ["The free electrons' plasma energy is 4.98 eV (5.4 along a, 5.3 along b and 4.2 along c). The plasmon is given for light polarised along a, where the crystal conducts best. That polarisation's ε₁ first rises through zero at 6.31 eV, but with an ε₂ of 4.0 that is too damped to count as a plasmon. With such a loss a zero counts only if its width is under a fifth of its energy, and this one's width is 4.45 eV. That polarisation has no plasmon up to 24 eV.", "For light polarised along a, the ε₂ of the transitions between bands is already over 1 at 0.3 eV, the lowest energy that is looked at, so no onset is given.", "At 633 nm, depending on the polarisation, it reflects 56% along a, 54% along b and 54% along c, a contrast of 2 points.", "The absorption of a small sphere of it in water has no strong, clear peak between 0.5 and 5 eV, but rises to 78 μm² per μm³ by 5 eV. The sphere's plasmon needs ε₁ near −3.5 and a small ε₂.", "From 6.13 eV to 7.65 eV, ε₁ is negative for one polarisation and positive for another, and that is the widest of several such stretches. But to count as hyperbolic it has to be larger in size than ε₂ in both, and no such range is 0.05 eV wide. Within that stretch it comes nearest at 6.50 eV, where ε is 0.18 + 4.1i along a, −0.54 + 3.6i along b and 0.52 + 3.6i along c."]}, "run_times": {"this_property": ["r²SCAN single point with independent-particle optics (12 atoms, 288 k-points, 144-point k-mesh for the optics, 200 bands, k·p interpolation between the k-points): 3.4 min on 4 vCPUs (Intel Xeon)."]}}